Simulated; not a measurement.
{"formula": "VFeAu", "space_group": "I4mm", "property": "magnetocrystalline anisotropy and orbital moments", "method": {"name": "r²SCAN with spin–orbit coupling, in the projected form, by second variation, summed by tetrahedra", "program": "dft", "known_error": "On 20 ferromagnetic metals in our tests, given their measured structures and orders, it had the measured easy direction for 16 and the anisotropy constant within a factor of two for 10, but another order can reverse its sign. r²SCAN has no unique form for spins that can tilt. On 60 random magnets with small cells, in the DFT code but with smearing, older PAW data and coarser k-meshes, the spin–orbit part in its multicollinear form, which we trust less, differed from the projected form's by a median of 21%, and had the other sign for 6. In the projected form, second variation came within 10% of self-consistent runs for 56 of the 58 of those that had both."}, "notes": ["In the calculated order, spins are opposed in all of the Fe–V pairs at 2.54 Å and in none of the Fe–Fe pairs at 3.16 Å. The real crystal's pattern can be another.", "With so heavy an element, second variation can be a third off a self-consistent result.", "The anisotropy is for 0 K, and includes the dipolar energy. We haven't tested the orbital moments against measurements.", "The remaining notes are on the crystal's structure and ground state.", "r²SCAN puts the magnetic metals Cr, Fe and Co too low in energy beside many of their compounds, so one that has been made can seem unstable, most of all where that element is among its competing phases.", "r²SCAN can give a metal moments that are too large, or that the real one lacks, and can choose the wrong order.", "r²SCAN's large moments on V made several metals' volumes over 5% too large in our tests."], "values": {"anisotropy_constant_MJ_per_m3": -5.71, "anisotropy_energy_meV_per_magnetic_atom": -0.78, "easy_plane_at_right_angles_to": "c", "direction_is_clear_of_the_k_point_error": true, "spin_magnetisation_T": 0.19, "orbital_moments_μB": {"spins along c": {"V": -0.017, "Fe": 0.041, "Au": -0.01}, "spins along a": {"V": -0.017, "Fe": 0.024, "Au": -0.009}}}, "structure": {"cell": {"a": 3.165, "c": 8.741}, "sites": [["V", "2a", 0, 0, 0], ["Fe", "2a", 0, 0, 0.3633], ["Au", "2a", 0, 0, 0.6836]], "relaxed_in": "r²SCAN", "starting_structure": "a calculated one from the Alexandria database"}, "ground_state": {"method": "r²SCAN", "program": "dft", "energy_above_hull_meV_per_atom": 88, "magnetic_order": "ferrimagnetic"}, "notes_on_the_results": {"notes": ["Spin–orbit coupling is added to the collinear state by second variation. In r²SCAN the spin moments within atomic spheres are V −1.77, Fe 2.90 μB. The magnetic atoms are taken to be those of V and Fe.", "The spins lie in the plane at right angles to c. Along c they cost 0.78 meV per magnetic atom more, so K = −5.71 MJ/m³, to within about 0.34 from the k-points and how they are summed.", "In meV per magnetic atom, the energy along a less that along c is made of −0.79 from spin–orbit coupling in second variation with smearing, +0.02 from removing the smearing and −0.02 from the dipolar fields between the atoms (without a sample's shape). Half the change in each element's spin–orbit energy is V +0.10, Fe +0.05, Au −0.89. That splits what two elements cause together equally between them, and would add up to the first part if second order were exact.", "Orbital moments are means over a site's atoms, projected on orthogonalised (Löwdin) atomic orbitals, in second variation, and positive where parallel to the atom's spin.", "The anisotropy field 2|K|/M would be 73.9 T, but no field, magnetic hardness or energy product is given as a value where μ₀M is under 0.2 T.", "The dipolar part is summed over the spin density of the run without spin–orbit coupling. It leaves out each atom's field on itself, taking an atom to be all the points that lie nearest to it. With touching spheres as the atoms, it would be −0.01 meV per magnetic atom, in place of −0.02.", "In its projected form, r²SCAN sees the spin density only along the direction that is being tested, so a tilt of the spins away from that direction has no exchange field.", "The finest k-mesh has 6,912 points. The directions' energies are summed on it by tetrahedra, which have no smearing but converge more slowly with the k-mesh. The density, the spin and orbital moments and the elements' shares have a Gaussian smearing of 0.1 eV. The PAW data and the cutoff, of 561 eV, are the defaults of the DFT code."]}, "run_times": {"this_property": ["r²SCAN single point (3 atoms, 864 k-points, spin-polarised): 14 s on 4 vCPUs (Intel Xeon).", "NumPy and SciPy, dipolar sum over the spin density: 2 s on 4 vCPUs (Intel Xeon).", "r²SCAN single point with force-theorem magnetic anisotropy, continued from the converged state (3 atoms, 864 k-points, 6,912-point k-mesh for the non-self-consistent bands, spin-polarised): 91 s on 4 vCPUs (Intel Xeon).", "Together these used 7.1 vCPU-minutes."]}}